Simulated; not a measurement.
{"formula": "LiIr3O8", "space_group": "P2_1/c", "property": "band gap", "method": {"name": "HSE06, without phonons or spin–orbit coupling, but for the values that name the coupling", "program": "dft", "known_error": "In our tests HSE06 closed several narrow gaps, of up to 0.3 eV, and an optical one of 0.75 eV. A zero can also be false where the real crystal has a lower symmetry."}, "notes": ["The calculation keeps the crystal's symmetry, so it could miss a gap that needs orbitals or charges to order, or atoms to pair.", "The change that spin–orbit coupling makes to the gap is from HSE06 made self-consistent with it.", "A gap that the coupling opens usually lies between inverted bands.", "In our tests on eight semiconductors of Ru or Ir, HSE06's gaps were 0.3 eV wider than measured on average, and r²SCAN's were the nearer in six.", "Coordinates of k are in the reciprocal axes of the conventional cell."], "values": {"band_gap_eV": 0.0, "band_gap_with_spin_orbit_eV": 0.1, "gap_type_with_spin_orbit": "indirect", "valence_top_with_spin_orbit_at": "zone-boundary point k = (0.5, 0, 0)", "conduction_bottom_with_spin_orbit_at": "near k = (0.03, 0.39, 0.27)", "least_direct_gap_with_spin_orbit_eV": 0.22}, "structure": {"cell": {"a": 5.451, "b": 4.483, "c": 10.286, "beta": 98.16}, "sites": [["Li", "2a", 0, 0, 0], ["Ir", "2d", 0.5, 0, 0.5], ["Ir", "4e", 0.2408, 0.0119, 0.7515], ["O", "4e", 0.0174, 0.196, 0.1758], ["O", "4e", 0.2346, 0.684, 0.0826], ["O", "4e", 0.2775, 0.2071, 0.9228], ["O", "4e", 0.4839, 0.7067, 0.8276]], "relaxed_in": "r²SCAN", "starting_structure": "a guess, made by putting other elements into another crystal's structure, and relaxing or resizing it with learned potentials"}, "ground_state": {"method": "r²SCAN", "program": "dft", "energy_above_hull_meV_per_atom": 0, "band_gap_eV": 0.0, "band_gap_with_spin_orbit_eV": 0.0, "magnetic_order": "none"}, "run_times": {"this_property": ["HSE06 single point with band energies (24 atoms, 64 k-points, bands at 10 k-points): 85 s on 16 vCPUs (Intel Xeon).", "HSE06 single point (24 atoms, 64 k-points): 68 s on 16 vCPUs (Intel Xeon).", "r²SCAN+SOC single point with band energies (24 atoms, 120 k-points, with a search for the band edges over many further k-points): 1.9 min on 16 vCPUs (Intel Xeon).", "HSE06+SOC single point with band energies, 5 runs (24 atoms, 64 k-points): from 8.1 min to 12 min (both of those: bands at 10 k-points) on 32 vCPUs, summing to 50 min.", "Together these used 28 vCPU-hours."]}}